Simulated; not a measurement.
{"formula": "GaAs", "space_group": "F-43m", "property": "a dopant's or impurity's charge states, levels and formation energy", "of": {"defect": "Bi on Ga's site"}, "series": ["Guests on Ga's site in GaAs (F-43m)", "Bi on Ga's site in different crystals"], "results": {"r²SCAN": {"method": {"name": "r²SCAN supercell at one k-point, searched from several starting structures in PBEsol, corrected for its size, and set against HSE06's band edges, with the energies of the states that are stable or nearly so from a larger supercell of 128 atoms at four k-points", "program": "VASP 6.6.1 for the supercells and the alignment of the band edges, and our DFT code for the host's permittivities, gap in HSE06 and competing phases, with our own scripts for the search, the relaxations and the size correction", "known_error": "As it's run here, against 16 measured levels of s and p elements on a site (12 in Si or Ge), this method was 0.09 eV off on average, or 7% of the gap (34% at worst), where guessing mid-gap is 31% off. That passed our mark. It gave no value for 2 more. The tests of the method as it's run here weren't blind: the calculation, and our rules for which values count, were refined after results on those cases had been seen, though nothing was fitted to them. Formation energies were checked only for 8 interstitial 3d metals in Si, and were 0.43 eV (16%) from measured ones on average, and mostly too low.", "formation_energies": "They are VASP's, all lowered by 0.01 eV, which is our DFT code's difference from it on single points at a charge of +1, each with its own elements. That is because VASP's PAW files here are lighter."}, "values": {"host_band_gap_in_HSE06_eV": 1.36, "stable_charges": [2, 1, 0], "transition_levels": [{"charges": "+2/+1", "above_valence_band_eV": 0.23, "below_conduction_band_eV": 1.12}, {"charges": "+1/0", "above_valence_band_eV": 0.77, "below_conduction_band_eV": 0.58}], "formation_energy_with_fermi_level_at_valence_band_top_eV": {"+2": 0.81, "+1": 1.04, "0": 1.81, "-1": 3.74}, "formation_energy_with_fermi_level_in_mid_gap_eV": 1.72, "growth_for_these_energies": {"favours_the_defect": "most", "chemical_potentials_from_elements_at_0_K_eV": {"Bi": 0.0, "Ga": -0.85}, "in_equilibrium_with": ["solid BiAs (structure by analogy)"]}, "unpaired_electrons": {"+2": 0, "+1": 1, "0": 0}}, "bader_charges": {"method": "Bader's partition of r²SCAN's density in our DFT code, on VASP's structures and spins, in units of e. They are usually much smaller than formal charges.", "by_the_cell's_charge": {"+2": {"guest": 0.6, "atom_that_it_replaces": 0.77, "nearest_neighbours": [{"element": "As", "count": 4, "mean_charge": -0.59, "in_the_perfect_crystal": -0.77}]}, "+1": {"guest": 0.64, "atom_that_it_replaces": 0.77, "nearest_neighbours": [{"element": "As", "count": 4, "mean_charge": -0.68, "in_the_perfect_crystal": -0.77}]}, "0": {"guest": 0.68, "atom_that_it_replaces": 0.77, "nearest_neighbours": [{"element": "As", "count": 4, "mean_charge": -0.77, "in_the_perfect_crystal": -0.77}]}}}, "second_code": {"method": "Our DFT code repeated the stable states in r²SCAN as single points on VASP's structures and spins, with its own PAW files and its own energies of the elements. It then searched each for a lower electronic state, with the spin free and the atoms held. The structures, the band edges, any change in a larger supercell and any hydrogen-like estimate are taken from the first calculation, so those aren't checked.", "levels_above_valence_band": {"(+2/+1)": {"VASP_eV": 0.23, "dft_eV": 0.24, "difference_as_percent_of_the_gap": 0.8}, "(+1/0)": {"VASP_eV": 0.77, "dft_eV": 0.78, "difference_as_percent_of_the_gap": 0.7}}, "formation_energy_from_the_elements_in_mid_gap": {"VASP_eV": 2.58, "dft_eV": 2.57, "difference_as_percent": -0.4}, "search_by_charge": {"+2": "It found no state more than 0.05 eV lower.", "+1": "It found no state more than 0.05 eV lower.", "0": "It found no state more than 0.05 eV lower."}}, "g0w0": {"method": "Our DFT code ran G₀W₀ from r²SCAN, without spin–orbit coupling, on the host's own cell, with a k-mesh of 4×4×4, and on the defect's closed shells, with the supercell's 54 sites and one k-point. A closed shell's quasiparticle gives the level with the atoms held, and our own code corrects that for the cell's size, taking its charge as a point. VASP's energy of the relaxation that follows is added where an electron leaves, and subtracted where one arrives. A level that takes several electrons at once is the mean of its steps. These levels weren't converged in the cell's size or checked against measurements, and a d or f level can depend strongly on the functional from which G₀W₀ starts.", "host's_gap_eV": 1.41, "levels": {"(+2/+1)": {"r²SCAN's_level_as_percent_of_HSE06's_gap": 17, "G₀W₀'s_level_above_its_valence_band_eV": 0.36, "as_percent_of_its_gap": 25, "steps": [{"from_charge": 2, "to_charge": 1, "change_in_a_larger_supercell_eV": -0.05}]}, "(+1/0)": {"r²SCAN's_level_as_percent_of_HSE06's_gap": 57, "G₀W₀'s_level_above_its_valence_band_eV": 0.87, "as_percent_of_its_gap": 61, "steps": [{"from_charge": 0, "to_charge": 1, "change_in_a_larger_supercell_eV": -0.04}]}}}}, "HSE06": {"method": {"name": "HSE06 supercell at one k-point, with the atoms relaxed from where r²SCAN left them after a search in PBEsol, and corrected for its size, with r²SCAN's changes of energy in a larger supercell of 128 atoms at four k-points", "program": "Our DFT code, after the semilocal runs in VASP 6.6.1, with our own scripts for the search, the relaxations and the size correction", "known_error": "As it's run here, against 18 measured levels of s and p elements on a site (13 in Si or Ge), this method was 0.08 eV off on average, or 9% of the gap (36% at worst), and mostly too high, where guessing mid-gap is 32% off. That passed our mark. The tests of the method as it's run here weren't blind: the calculation, and our rules for which values count, were refined after results on those cases had been seen, though nothing was fitted to them."}, "values": {"host_band_gap_eV": 1.36, "stable_charges": [2, 1, 0], "transition_levels": [{"charges": "+2/+1", "above_valence_band_eV": 0.37, "below_conduction_band_eV": 0.99}, {"charges": "+1/0", "above_valence_band_eV": 0.81, "below_conduction_band_eV": 0.55}], "capture_of_a_carrier": {"doubt": "In r²SCAN a larger supercell with four k-points makes the relaxation energy 62% lower. If the defect's level is nearly degenerate, those four can hide a real Jahn–Teller distortion, and that cell's value may itself be too low. Neither cell's value is known to be right. This capture's own is the first cell's, so it and the distance, Huang–Rhys factor, barrier and emission that go with it can't be trusted. The zero-phonon line doesn't depend on it.", "charge_before": 0, "captures": "hole", "zero_phonon_line_eV": 0.81, "mean_phonon_energy_meV": 19, "huang_rhys_factor": null, "classical_barrier_to_nonradiative_capture_eV": null, "emission_peak_if_radiative_eV": null, "emission_width_at_300_K_eV": null}}}, "DD-RSH-CAM": {"method": {"name": "DD-RSH-CAM supercell at one k-point, with the atoms relaxed from where r²SCAN left them after a search in PBEsol, and corrected for its size, with r²SCAN's changes of energy in a larger supercell of 128 atoms at four k-points", "program": "Our DFT code, after the semilocal runs in VASP 6.6.1, with our own scripts for the search, the relaxations and the size correction", "known_error": "As it's run here, against 16 measured levels of s and p elements on a site (13 in Si or Ge), this method was 0.10 eV off on average, or 10% of the gap (42% at worst), and mostly too high, where guessing mid-gap is 31% off. That passed our mark. It gave no value for 2 more. The tests of the method as it's run here weren't blind: the calculation, and our rules for which values count, were refined after results on those cases had been seen, though nothing was fitted to them."}, "values": {"host_band_gap_eV": 1.57, "stable_charges": [2, 1, 0], "transition_levels": [{"charges": "+2/+1", "above_valence_band_eV": 0.42, "below_conduction_band_eV": 1.15}, {"charges": "+1/0", "above_valence_band_eV": 0.83, "below_conduction_band_eV": 0.74}], "capture_of_a_carrier": {"doubt": "In r²SCAN a larger supercell with four k-points makes the relaxation energy 62% lower. If the defect's level is nearly degenerate, those four can hide a real Jahn–Teller distortion, and that cell's value may itself be too low. Neither cell's value is known to be right. This capture's own is the first cell's, so it and the distance, Huang–Rhys factor, barrier and emission that go with it can't be trusted. The zero-phonon line doesn't depend on it.", "charge_before": 0, "captures": "hole", "zero_phonon_line_eV": 0.83, "mean_phonon_energy_meV": 19, "huang_rhys_factor": null, "classical_barrier_to_nonradiative_capture_eV": null, "emission_peak_if_radiative_eV": null, "emission_width_at_300_K_eV": null}}}}, "formation_energy_from_the_elements_in_mid_gap": {"about": "The guest comes from its element at 0 K, and any atom that it replaces returns to its own, so no compound limits their chemical potentials. The Fermi level is in the middle of HSE06's gap, and each method has its own lowest charge there. The elements have r²SCAN's structures and magnetic orders in each method, but for weak moments and moves worth under 0.05 eV, and any change that r²SCAN found in a larger supercell is added in each. Unless it's noted otherwise, the r²SCAN and rev-vdW-DF2 values are VASP's, shifted by our DFT code's difference from it on single points in r²SCAN. The HSE06 value comes from the same code and supercells as its levels, with no dispersion forces. The rev-vdW-DF2 value comes from single points in VASP on r²SCAN's structures and spins, at each charge within 0.5 eV of the lowest in r²SCAN. HSE06's and rev-vdW-DF2's formation energies haven't been checked against measurements.", "r²SCAN": {"program": "VASP, shifted towards our DFT code", "charge": 1, "energy_eV": 2.57}, "HSE06": {"program": "our DFT code", "charge": 1, "energy_eV": 2.65, "by_charge_with_fermi_level_at_valence_band_top_eV": {"+2": 1.6, "+1": 1.97, "0": 2.78}}, "rev-vdW-DF2": {"program": "VASP, shifted towards our DFT code", "charge": 1, "energy_eV": 2.45}, "agreement": {"on_the_sign": "they agree", "spread_eV": 0.2, "spread_as_percent_of_the_mean_size": 8}}, "explaining_quantities": {"about": "These are for the first supercell, and the charges that came out stable, except those whose energy is only an estimate. Each functional relaxes from the last one's structure, and stops once it's predicted to gain under 8 meV more (16 in r²SCAN, after its first step), so distances may be a few hundredths of an Å off its own minimum, or still the last one's. One k-point can split bonds that should be equal, by as much as 6% for a soft centre in a narrow gap, and so a splitting of that size doesn't show a real distortion. A guest's move off its site may be false too. Orbitals are Kohn–Sham ones at the supercell's one k-point, which misses the band edges, and count from that functional's own valence-band top with no correction for the cell's charge, so they aren't transition levels. The nearest atoms needn't all be bonded.", "host_band_edges_on_r²SCAN's_structure_with_the_mean_potentials_aligned": {"r²SCAN": {"valence_band_top_eV": 0.0, "conduction_band_bottom_eV": 0.93}, "HSE06": {"valence_band_top_eV": -0.17, "conduction_band_bottom_eV": 1.19}}, "host_static_permittivity_in_r²SCAN_principal_values": [13.6, 13.6, 13.6], "r²SCAN": {"moments_and_shares": "within VASP's atomic spheres", "nearest_atoms_of_the_replaced_atom_Å": {"As": [2.45, 2.45, 2.45, 2.45]}, "by_charge": {"+2": {"no_atom_moved_in_this_functional": true, "nearest_atoms_Å": {"As": [2.69, 2.69, 2.71, 2.71]}, "guest_off_its_site_Å": 0.1, "largest_move_of_a_host_atom_Å": 0.32, "the_cell's_moment_μB": 0, "highest_filled_orbital": {"eV": -0.22, "percent_on_the_guest": 1}, "lowest_empty_orbital": {"eV": 0.52, "percent_on_the_guest": 17}}, "+1": {"no_atom_moved_in_this_functional": true, "nearest_atoms_Å": {"As": [2.73, 2.73, 2.74, 2.74]}, "guest_off_its_site_Å": 0.05, "largest_move_of_a_host_atom_Å": 0.32, "the_cell's_moment_μB": 1, "moment_on_the_guest_μB": 0.01, "highest_filled_orbital": {"eV": 0.44, "percent_on_the_guest": 17}, "lowest_empty_orbital": {"eV": 0.85, "percent_on_the_guest": 17}}, "0": {"nearest_atoms_Å": {"As": [2.74, 2.75, 2.76, 2.78]}, "largest_move_of_a_host_atom_Å": 0.42, "the_cell's_moment_μB": 0, "highest_filled_orbital": {"eV": 0.55, "percent_on_the_guest": 18}, "lowest_empty_orbital": {"eV": 1.78, "percent_on_the_guest": 17}}}}, "HSE06": {"moments_and_shares": "Hirshfeld's and Voronoi's, in our DFT code", "nearest_atoms_of_the_replaced_atom_Å": {"As": [2.45, 2.45, 2.45, 2.45]}, "by_charge": {"+2": {"nearest_atoms_Å": {"As": [2.67, 2.67, 2.69, 2.69]}, "guest_off_its_site_Å": 0.08, "largest_move_of_a_host_atom_Å": 0.29, "the_cell's_moment_μB": 0, "highest_filled_orbital": {"eV": -0.29, "percent_on_the_guest": 1}, "lowest_empty_orbital": {"eV": 0.99, "percent_on_the_guest": 12}}, "+1": {"nearest_atoms_Å": {"As": [2.7, 2.7, 2.71, 2.71]}, "guest_off_its_site_Å": 0.03, "largest_move_of_a_host_atom_Å": 0.27, "the_cell's_moment_μB": 1, "moment_on_the_guest_μB": 0.07, "highest_filled_orbital": {"eV": 0.53, "percent_on_the_guest": 12}, "lowest_empty_orbital": {"eV": 1.23, "percent_on_the_guest": 12}}, "0": {"nearest_atoms_Å": {"As": [2.71, 2.73, 2.73, 2.74]}, "largest_move_of_a_host_atom_Å": 0.38, "the_cell's_moment_μB": 0, "highest_filled_orbital": {"eV": 0.62, "percent_on_the_guest": 13}, "lowest_empty_orbital": {"eV": 2.2, "percent_on_the_guest": 14}}}}, "DD-RSH-CAM": {"moments_and_shares": "Hirshfeld's and Voronoi's, in our DFT code", "nearest_atoms_of_the_replaced_atom_Å": {"As": [2.45, 2.45, 2.45, 2.45]}, "by_charge": {"+2": {"nearest_atoms_Å": {"As": [2.67, 2.67, 2.69, 2.69]}, "guest_off_its_site_Å": 0.09, "largest_move_of_a_host_atom_Å": 0.29, "the_cell's_moment_μB": 0, "highest_filled_orbital": {"eV": -0.27, "percent_on_the_guest": 1}, "lowest_empty_orbital": {"eV": 1.06, "percent_on_the_guest": 12}}, "+1": {"nearest_atoms_Å": {"As": [2.7, 2.7, 2.7, 2.71]}, "guest_off_its_site_Å": 0.03, "largest_move_of_a_host_atom_Å": 0.27, "the_cell's_moment_μB": 1, "moment_on_the_guest_μB": 0.09, "highest_filled_orbital": {"eV": 0.57, "percent_on_the_guest": 12}, "lowest_empty_orbital": {"eV": 1.3, "percent_on_the_guest": 12}}, "0": {"nearest_atoms_Å": {"As": [2.72, 2.74, 2.74, 2.76]}, "largest_move_of_a_host_atom_Å": 0.4, "the_cell's_moment_μB": 0, "highest_filled_orbital": {"eV": 0.63, "percent_on_the_guest": 13}, "lowest_empty_orbital": {"eV": 2.22, "percent_on_the_guest": 16}}}}}, "structure": {"host": {"relaxed_in": "r²SCAN", "relaxed_by": "our DFT code", "cell": {"a": 5.668}, "sites": [["Ga", "4a", 0, 0, 0], ["As", "4c", 0.25, 0.25, 0.25]], "starting_structure": "a measured one from the Crystallography Open Database"}, "defect_in_r²SCAN": {"supercell_vectors_Å": [[-8.502, 0.0, 8.502], [0.0, 8.502, 8.502], [-8.502, 8.502, 0.0]], "the_16_nearest_atoms_from_the_guest_by_charge_Å": {"+2": [["As", 1.52, -1.64, -1.5], ["As", -1.49, -1.63, 1.53], ["As", 1.61, 1.46, 1.62], ["As", -1.6, 1.48, -1.61], ["Ga", -2.89, 2.8, 0.05], ["Ga", 0.05, 2.8, -2.89], ["Ga", 2.9, 2.79, -0.02], ["Ga", -0.03, 2.79, 2.91], ["Ga", 2.87, -0.07, -2.85], ["Ga", -2.85, -0.07, 2.88], ["Ga", -2.89, -0.18, -2.89], ["Ga", 2.91, -0.19, 2.91], ["Ga", -2.85, -2.97, -0.05], ["Ga", -0.06, -2.97, -2.85], ["Ga", 2.87, -2.97, 0.08], ["Ga", 0.08, -2.97, 2.88]], "+1": [["As", 1.57, -1.59, -1.57], ["As", -1.56, -1.59, 1.57], ["As", 1.59, 1.55, 1.59], ["As", -1.59, 1.55, -1.59], ["Ga", -2.89, 2.84, 0.04], ["Ga", 0.04, 2.84, -2.89], ["Ga", -0.03, 2.84, 2.89], ["Ga", 2.89, 2.84, -0.03], ["Ga", -2.87, -0.1, -2.87], ["Ga", 2.87, -0.1, 2.87], ["Ga", -2.88, -0.02, 2.89], ["Ga", 2.89, -0.02, -2.88], ["Ga", 2.86, -2.91, 0.03], ["Ga", 0.04, -2.91, 2.86], ["Ga", -2.86, -2.92, -0.02], ["Ga", -0.03, -2.91, -2.86]], "0": [["As", 1.36, 1.95, 1.36], ["As", -1.99, -1.33, 1.37], ["As", 1.37, -1.33, -1.98], ["As", -1.61, 1.59, -1.62], ["Ga", 2.62, 0.27, 2.62], ["Ga", -0.33, -2.63, 2.62], ["Ga", 2.62, -2.63, -0.34], ["Ga", -0.3, 3.13, 2.62], ["Ga", 2.62, 3.14, -0.3], ["Ga", -3.16, -2.64, -0.26], ["Ga", -0.27, -2.64, -3.16], ["Ga", 2.63, 0.26, -3.21], ["Ga", -3.21, 0.26, 2.63], ["As", 1.11, -3.95, 1.11], ["As", 3.96, -1.16, 1.12], ["As", 1.12, -1.16, 3.96]]}}}, "notes": {"on all the methods": ["Charges from +2 to −4 were calculated, in a supercell of 54 atoms whose images lie 12.0 Å apart. There, at one mean-value k-point, away from Γ, VASP relaxed 58 defect structures with PBEsol, and then, with r²SCAN, the best at each charge that the defect held. A relaxation stops, often at its first step in the second functional, once it is predicted to gain under 4 meV more in the first or 8 meV in the second (16 after its first step), and that gain is counted. One that runs out of steps may have up to 50 meV left. The size correction (after Kumagai and Oba) uses a static permittivity of 13.6. Of the structures in PBEsol, 20 began from random distortions, at charges of +2, +1 and 0. Where PBEsol left other forms near the best there, the lowest few were relaxed in r²SCAN too. Last, nine in PBEsol began from the best structure of a nearby charge. That stage, with its finds carried to nearby charges, lowered the first supercell's own state by 0.06 eV at 0. Since the first supercell's size can decide between close structures, one more of them, at a charge of 0, was relaxed in r²SCAN in a larger one too. No clearly lower state came of that.", "Only the nearest neighbours are listed, so longer bonds may be left out.", "Every value leaves out spin–orbit coupling, which in r²SCAN narrows the host's gap by 0.11 eV (11%).", "The host was relaxed with its symmetry kept. On a coarser k-mesh that both codes took, VASP's gap with the supercell's PAW files differs from our DFT code's in HSE06 by −0.016 eV (−1.2%), and in DD-RSH-CAM by −0.075 eV (−4.7%). The conduction-band bottom is set by our DFT code's gap, so depths below it from VASP's cells would change by as much against VASP's own.", "DD-RSH-CAM's share of exact exchange comes from the electronic permittivity in r²SCAN, and wasn't made self-consistent. Fitted to the screening in the random-phase approximation on r²SCAN's bands, its inverse range is 1.20 Å⁻¹.", "The search can still miss a lower structure. In 91 settled defects of a random sample, twelve further random starting structures at each charge that they held lowered the least energy at some Fermi level by over 0.1 eV in 11, in r²SCAN's first supercell. The median of those falls was 0.4 eV (17% of the gap), and the largest 1.9 eV. Counting unstable charges too, 27 of 424 states fell by over 0.1 eV. This record's values include no such further random structures.", "At a charge of 0, the stage with random starts replaced the search's earlier state, for a gain of under 0.5 eV. That earlier state may not have gone on to any larger supercell or hybrid, where it could be the lower. ", "To scale any error here, 0.1 eV is 7.4% of this crystal's gap in HSE06. The tests and other runs of ours that the methods' notes cite mostly used earlier builds of the programs."], "on r²SCAN": ["Aligned by the mean electrostatic potential, HSE06's valence-band top lies 0.17 eV below r²SCAN's, and its conduction-band bottom 0.25 eV above r²SCAN's, whose gap is 0.93 eV with the supercell's settings. Unless it is said below, a deep level stays put while those edges move, so its depth changes by that edge's shift.", "With r²SCAN, VASP also relaxed the states that are stable or nearly so in a larger supercell, of 128 atoms whose images lie 16.0 Å apart, and corrected them likewise. That changed their energies by +0.01 eV at +2, −0.05 eV at +1 and −0.09 eV at 0. In that cell they and the perfect crystal were last relaxed with four k-points in place of one, which by itself changed their energies by up to 0.03 eV. The results include those changes, while the structures and the relaxation that follows a capture are the first cell's. Any other charge takes the change of the nearest one that was repeated. Counting from the valence-band top, the first cell alone gave (+2/+1) at 0.28 eV; (+1/0) at 0.81 eV.", "At a charge of +2, it has 4 As at 2.70 Å, where Ga had 4 As at 2.45 Å. At a charge of +1, with one unpaired electron and 80% of the atoms' spin on four As, it has 4 As at 2.73 Å, where Ga had 4 As at 2.45 Å. At a charge of 0, it has 4 As at 2.74 to 2.78 Å, where Ga had 4 As at 2.45 Å, and lies 0.4 Å off the site.", "At a charge of 0 the defect can capture a hole from the valence-band top, which frees 0.77 eV. The atoms then move, by 8.8 amu^½ Å in mass-weighted distance, and give 0.32 eV to phonons. Of that relaxation, 0.03 eV is the correction for the cell's size, mostly for the ions' polarisation beyond it. The motion and its forces are only those within the cell. By the forces that set off that motion, the phonons' mean energy is 18 meV. Any error in HSE06's gap passes into these energies. In our tests of an earlier version of this method in GaN, emission peaks were 0.15 to 0.9 eV too low, or 4 to 26% of its gap. In r²SCAN a larger supercell with four k-points makes the relaxation energy 62% lower. If the defect's level is nearly degenerate, those four can hide a real Jahn–Teller distortion, and that cell's value may itself be too low. Neither cell's value is known to be right. This capture's own is the first cell's, so it and the distance, Huang–Rhys factor, barrier and emission that go with it can't be trusted. The zero-phonon line doesn't depend on it.", "Spin–orbit coupling is left out, and could move a level in the 6p shell of Bi by half an eV or more, though hardly one in its 6s shell. That near the valence-band top, and at so high a charge, (+2/+1) may not lie in the gap at all, given the error of the correction for the cell's size.", "With the Fermi level at the valence-band top, the formation energy is 5.54 eV at a charge of −2, 7.68 eV at −3 and 10.08 eV at −4. By these runs those charges are never stable, and in a larger cell the defect may not keep them.", "The chemical potentials rest on energies at 0 K in r²SCAN, by our DFT code, of the elements, the host and any competing phases, each relaxed within its symmetry and searched for lower magnetic states in small cells. Those phases were picked from lists of known and predicted crystals by earlier calculations and learned potentials' estimates, so one may have been missed. Unmeasured cells that seem to be only the host with a little of the guest weren't counted.", "The formation energy depends only on the difference between the two chemical potentials, and other pairs may give the same.", "The potentials depend on a compound of which our lists have no measured structure. If it isn't really so stable, the defect would usually cost less."], "on HSE06": ["Our DFT code then relaxed the perfect cell and seven of the defect's structures in HSE06, on the same lattice. The perfect cell's atoms hardly moved. The valence-band top is the perfect cell's highest level, moved by HSE06's step from its k-point to the true top, and the gap of 1.4 eV is HSE06's by our DFT code.", "At each structure's end our DFT code searched for a lower electronic state, with the net spin free. The atoms were held in that search, so it can miss a state that is lower only once they have moved. For the states that count it found none more than 0.03 eV lower.", "With r²SCAN, VASP also relaxed the states that are stable or nearly so in a larger supercell, of 128 atoms whose images lie 16.0 Å apart, and corrected them likewise. That changed their energies by +0.01 eV at +2, −0.05 eV at +1 and −0.09 eV at 0. In that cell they and the perfect crystal were last relaxed with four k-points in place of one, which by itself changed their energies by up to 0.03 eV. HSE06 wasn't run in that cell, and its energies at those charges are given the same changes. Any other charge takes the change of the nearest one that was repeated.", "As the Fermi level rises through the gap, the defect's charge goes from +2 to +1, then 0. (+2/+1) lies 0.37 eV above the valence-band top and 0.99 eV below the conduction-band bottom. (+1/0) lies 0.81 eV above the valence-band top and 0.55 eV below the conduction-band bottom. No negative state was found to be stable in the gap.", "Counting from the valence-band top, the study from r²SCAN's energies, in the same gap, has (+2/+1) at 0.23 eV; (+1/0) at 0.77 eV.", "At a charge of +2, it has 4 As at 2.68 Å, where Ga had 4 As at 2.45 Å. At a charge of +1, with one unpaired electron and 71% of the atoms' spin on four As and one Bi, it has 4 As at 2.71 Å, where Ga had 4 As at 2.45 Å. At a charge of 0, it has 4 As at 2.73 Å, where Ga had 4 As at 2.45 Å, and lies 0.4 Å off the site.", "The defect's own relaxation in HSE06 gained 0.01 eV at +2, 0.01 eV at +1, 0.01 eV at 0, 0.02 eV at −1, 0.02 eV at −2, 0.01 eV at −3 and 0.01 eV at −4.", "At a charge of 0 the defect can capture a hole from the valence-band top, which frees 0.81 eV. The atoms then move, by 7.7 amu^½ Å in mass-weighted distance, and give 0.27 eV to phonons. Of that relaxation, 0.03 eV is the correction for the cell's size, mostly for the ions' polarisation beyond it. The motion and its forces are only those within the cell. By the forces that set off that motion, the phonons' mean energy is 19 meV. Any error in HSE06's gap passes into these energies. This hybrid's light, as it's calculated here, wasn't checked against measurement. In r²SCAN a larger supercell with four k-points makes the relaxation energy 62% lower. If the defect's level is nearly degenerate, those four can hide a real Jahn–Teller distortion, and that cell's value may itself be too low. Neither cell's value is known to be right. This capture's own is the first cell's, so it and the distance, Huang–Rhys factor, barrier and emission that go with it can't be trusted. The zero-phonon line doesn't depend on it.", "Spin–orbit coupling is left out, and could move a level in the 6p shell of Bi by half an eV or more, though hardly one in its 6s shell."], "on DD-RSH-CAM": ["Our DFT code then relaxed the perfect cell and seven of the defect's structures in DD-RSH-CAM, on the same lattice. The perfect cell's atoms hardly moved. The valence-band top is the perfect cell's highest level, moved by DD-RSH-CAM's step from its k-point to the true top, and the gap of 1.6 eV is DD-RSH-CAM's by our DFT code. DD-RSH-CAM's share of exact exchange falls from 100% at short range to 9% at long range, which is the inverse of the crystal's electronic permittivity, and is half way between at 0.4 Å.", "At each structure's end our DFT code searched for a lower electronic state, with the net spin free. The atoms were held in that search, so it can miss a state that is lower only once they have moved. For the states that count it found none more than 0.03 eV lower.", "With r²SCAN, VASP also relaxed the states that are stable or nearly so in a larger supercell, of 128 atoms whose images lie 16.0 Å apart, and corrected them likewise. That changed their energies by +0.01 eV at +2, −0.05 eV at +1 and −0.09 eV at 0. In that cell they and the perfect crystal were last relaxed with four k-points in place of one, which by itself changed their energies by up to 0.03 eV. DD-RSH-CAM wasn't run in that cell, and its energies at those charges are given the same changes. Any other charge takes the change of the nearest one that was repeated.", "As the Fermi level rises through the gap, the defect's charge goes from +2 to +1, then 0. (+2/+1) lies 0.42 eV above the valence-band top and 1.15 eV below the conduction-band bottom. (+1/0) lies 0.83 eV above the valence-band top and 0.74 eV below the conduction-band bottom. No negative state was found to be stable in the gap (though the crossing (0/−1) lies only 0.37 eV inside the conduction band).", "Counting from the valence-band top, the study from r²SCAN's energies, in HSE06's gap of 1.4 eV, has (+2/+1) at 0.23 eV; (+1/0) at 0.77 eV. That puts (+2/+1) 1.12 eV and (+1/0) 0.58 eV below HSE06's conduction-band bottom.", "At a charge of +2, it has 4 As at 2.68 Å, where Ga had 4 As at 2.45 Å. At a charge of +1, with one unpaired electron and 71% of the atoms' spin on four As and one Bi, it has 4 As at 2.70 Å, where Ga had 4 As at 2.45 Å. At a charge of 0, it has 4 As at 2.72 to 2.76 Å, where Ga had 4 As at 2.45 Å, and lies 0.4 Å off the site.", "At a charge of −2 it can rearrange, but the best such structure that was found misses being stable by 0.55 eV where it comes nearest: it has 4 As at 2.68 to 2.98 Å and 2 Ga at 2.91 to 3.15 Å, where Ga had 4 As at 2.45 Å, and lies 1.1 Å off the site, and one As atom has moved 1.4 Å away from the defect's site.", "The defect's own relaxation in DD-RSH-CAM gained 0.01 eV at +2, 0.01 eV at +1, 0.01 eV at 0, 0.02 eV at −1, 0.02 eV at −2, 0.02 eV at −3 and 0.02 eV at −4.", "At a charge of 0 the defect can capture a hole from the valence-band top, which frees 0.83 eV. The atoms then move, by 8.4 amu^½ Å in mass-weighted distance, and give 0.27 eV to phonons. Of that relaxation, 0.03 eV is the correction for the cell's size, mostly for the ions' polarisation beyond it. The motion and its forces are only those within the cell. By the forces that set off that motion, the phonons' mean energy is 19 meV. Any error in DD-RSH-CAM's gap passes into these energies. This hybrid's light, as it's calculated here, wasn't checked against measurement. In r²SCAN a larger supercell with four k-points makes the relaxation energy 62% lower. If the defect's level is nearly degenerate, those four can hide a real Jahn–Teller distortion, and that cell's value may itself be too low. Neither cell's value is known to be right. This capture's own is the first cell's, so it and the distance, Huang–Rhys factor, barrier and emission that go with it can't be trusted. The zero-phonon line doesn't depend on it.", "Spin–orbit coupling is left out, and could move a level in the 6p shell of Bi by half an eV or more, though hardly one in its 6s shell."]}, "run_times": ["HSE06 single point, with a search for lower states, in our DFT code (54 atoms): 153 s on 8 vCPUs (AMD EPYC).", "HSE06 relaxation, with a search for lower states, in our DFT code (54 atoms): 97 s on 8 vCPUs (AMD EPYC).", "HSE06 band edges of the host in our DFT code (2 atoms): 4 s on 16 vCPUs (AMD EPYC).", "HSE06 relaxation, with a search for lower states, in our DFT code, 7 runs (54 atoms): 11 to 26 s each on one H200.", "DD-RSH-CAM single point, with a search for lower states, in our DFT code (54 atoms): 197 s on 8 vCPUs (AMD EPYC).", "DD-RSH-CAM relaxation, with a search for lower states, in our DFT code (54 atoms): 93 s on 8 vCPUs (AMD EPYC).", "DD-RSH-CAM band edges of the host in our DFT code (2 atoms): 6 s on 16 vCPUs (AMD EPYC).", "DD-RSH-CAM relaxation, with a search for lower states, in our DFT code, 7 runs (54 atoms): 17 to 26 s each on one H200.", "HSE06 single point, with a search for lower states, in our DFT code (54 atoms): 17 s on one H200.", "DD-RSH-CAM single point, with a search for lower states, in our DFT code (54 atoms): 17 s on one H200.", "HSE06 single point of a reference in our DFT code, 2 runs (2 to 4 atoms): 16 to 23 s each on 8 vCPUs (AMD EPYC).", "r²SCAN single point, with a search for lower states, in our DFT code, 4 runs (54 atoms): 32 to 84 s each on 8 vCPUs (AMD EPYC).", "r²SCAN single point of a reference in our DFT code, 2 runs (2 to 4 atoms): 3 to 4 s each on 8 vCPUs (AMD EPYC).", "G₀W₀ of the host in our DFT code (2 atoms): 6 s on 16 vCPUs (AMD EPYC).", "G₀W₀ of a doped supercell in our DFT code, 2 runs (54 atoms): 63 to 67 s each on 16 vCPUs (AMD EPYC)."]}